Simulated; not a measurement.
{"formula": "MoMnIr6", "space_group": "P4/mmm", "property": "orbital make-up of the electronic states", "method": {"name": "r²SCAN, with Löwdin's projections of the states", "program": "our DFT code", "known_error": "In our tests on 61 crystals, our DFT code and VASP agreed within 0.05 eV on a centre and 1 point on a share nine times in ten, but another choice of orbitals often changes a share by 10 to 60% of itself, and typically moves a centre by 0.1 eV, or by 0.3 for an early metal's d and 0.7 for a metal's p."}, "notes": ["Our DFT code projects the states on free atoms' orbitals, made orthogonal by Löwdin's method, and our own script averages over energy, so counts and shares are approximate.", "A shell's centre is the mean energy of the middle 80% of its filled states, over all its element's atoms, and its marks are the means around their 10% and 90% points. Its count includes its share of the bonds, so a formally empty shell has one too.", "Energies are from the Fermi level, and states are counted down to −12 eV, or −17 for Mo 4d. A shell may have gaps between its marks, so its centre is a mean and needn't be a level. Weight in a distant band can pull a mark far out, and the centre too.", "Densities of states are of both spins, and are converged to about 5%, except beside narrow peaks and in dips. Those at the Fermi level are averaged over about 0.1 eV, so beside a steep edge they take in its tail.", "The rest of the states lies in shells that aren't named, such as most elements' outer s, or in no orbital, as between the atoms. Most metals' empty p shells aren't projected on, so their neighbours' counts and shares take in part of that weight.", "These states are calculated without spin–orbit coupling, which would split Ir 5d.", "The remaining notes are on the crystal's structure and ground state.", "r²SCAN can give a metal moments that are too large, or that the real one lacks, and can choose the wrong order."], "values": {"filled_shells": {"Mo 4d": {"electrons_per_atom": 5.1, "centre_eV": -3.65, "lower_mark_eV": -6.6, "upper_mark_eV": -0.9}, "Mn 3d": {"electrons_per_atom": 5.5, "centre_eV": -2.94, "lower_mark_eV": -5.4, "upper_mark_eV": -0.8}, "Ir 5d": {"electrons_per_atom": 7.9, "centre_eV": -3.58, "lower_mark_eV": -6.3, "upper_mark_eV": -0.9}}, "states_at_the_fermi_level_per_eV_per_atom": 0.6, "mean_states_per_eV_per_atom_in_ranges_from_the_fermi_level": {"−1.5 to 0 eV": 1.0, "−0.3 to 0 eV": 0.7, "0 to 0.3 eV": 0.55, "0 to 1.5 eV": 0.68}, "shares_at_the_fermi_level_percent": {"Ir 5d": 74, "Mn 3d": 9, "Mo 4d": 7, "the rest": 9}, "states_at_the_fermi_level_per_eV_per_atom_of_its_element": {"Mo 4d": 0.36, "Mn 3d": 0.44, "Ir 5d": 0.6}}, "structure": {"cell": {"a": 5.439, "c": 3.845}, "sites": [["Mo", "1a", 0, 0, 0], ["Mn", "1c", 0.5, 0.5, 0], ["Ir", "2f", 0, 0.5, 0], ["Ir", "4k", 0.2479, 0.2479, 0.5]], "relaxed_in": "r²SCAN", "starting_structure": "a calculated one from the Alexandria database"}, "ground_state": {"method": "r²SCAN", "program": "our DFT code", "energy_above_hull_meV_per_atom": 0, "magnetic_order": "ferromagnetic"}, "notes_on_the_results": {"notes": ["Within 1.5 eV of the Fermi level the density of states, per eV and atom and averaged over about 0.1 eV, is highest (1.33) at −1.30 eV. Within 1.5 eV of the Fermi level it is lowest (0.43) at +0.40 eV."]}, "run_times": {"this_property": ["Our DFT code, r²SCAN single point with density of states (8 atoms, 441 k-points, 2,448-point k-mesh for the density of states, spin-polarised): 33 s on 16 vCPUs (AMD EPYC)."]}}